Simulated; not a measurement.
{"formula": "Sr2Ta2O7", "space_group": "Cmcm", "property": "large polarons", "method": {"name": "r²SCAN, by Fröhlich's model and Feynman's solution of it, from the band masses, the Born charges and the vibrations at Γ", "program": "dft", "known_error": "In our tests on six simple semiconductors and halides, the electrons' coupling lay within 20% of the value that follows from measurements in five (listed by Devreese, arXiv:cond-mat/0004497) and was half of it in CuCl (whose measured phonon we took from memory), and holes, edges of d or f bands and compounds of Pb, Bi or Po weren't tested."}, "notes": ["The values leave out spin–orbit coupling.", "The remaining notes are on the crystal's structure and ground state.", "In a wide-gap oxide of Ti, V, Nb, Ta, Mo or W, the gap in r²SCAN is typically 0 to 15% below the measured edge of absorption, by our tests."], "caution": "Some of these results are doubtful; see the notes after them.", "structure": {"cell": {"a": 3.958, "b": 27.316, "c": 5.702}, "sites": [["Sr", "4c", 0, 0.2865, 0.25], ["Sr", "4c", 0, 0.5533, 0.25], ["Ta", "4c", 0, 0.1597, 0.25], ["Ta", "4c", 0, 0.945, 0.25], ["O", "4a", 0, 0, 0], ["O", "4c", 0, 0.453, 0.25], ["O", "4c", 0, 0.6493, 0.25], ["O", "8f", 0, 0.0992, 0.008], ["O", "8f", 0, 0.2063, 0.0119]], "relaxed_in": "r²SCAN", "starting_structure": "a calculated one from the Materials Project"}, "values": {"electron_frohlich_coupling": null, "electron_polaron_binding_meV": null, "electron_polaron_mass_m_e": null, "hole_frohlich_coupling": null, "hole_polaron_binding_meV": null, "hole_polaron_mass_m_e": null, "mean_longitudinal_polar_phonon_meV": null}, "ground_state": {"method": "r²SCAN", "program": "dft", "energy_above_hull_meV_per_atom": 0, "magnetic_order": "none"}, "notes_on_the_results": {"notes": ["A vibration at Γ is too near zero to tell whether the crystal would distort. It lies at 15i cm⁻¹, and its kinetic energy is 56% O and 36% Sr. The model can't be solved with that vibration. ε∞, which doesn't depend on the vibrations, is 4.12."]}, "run_times": {"this_property": ["r²SCAN DFPT Γ-point phonons, permittivity and Born charges with their ground state (22 atoms, 40 k-points, 384-point k-mesh for the field's response in a reduced basis): 7.2 min on 16 vCPUs (AMD EPYC).", "r²SCAN single point with band energies (22 atoms, 40 k-points, bands at 56 k-points): 6 s on 16 vCPUs (AMD EPYC).", "r²SCAN single point with band energies, 3 runs (22 atoms, 40 k-points): from 8 s (bands at 6 k-points) to 10 s (bands at 20 k-points) on 4 vCPUs (AMD EPYC), summing to 27 s.", "Together these used 2.0 vCPU-hours."]}}